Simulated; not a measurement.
{"formula": "Sc4NiRu2In", "space_group": "R-3m", "property": "Mössbauer parameters", "of": {"nucleus": "99Ru"}, "method": {"name": "r²SCAN", "program": "dft", "known_error": "In our tests its isomer shifts missed 11 measured ones by 0.06 mm/s on average, of a range of 1.9."}, "notes": ["The parameters are for atoms at rest. Velocities are for the γ ray of 89.4 keV. The coupling is eQVzz, for the excited level's tabulated quadrupole moment Q of +231 mb (Stone, IAEA, INDC(NDS)-0833, 2021).", "The isomer shift is against Ru metal, from the density at the nucleus by a straight line that is fitted to the measured shifts of 11 sites. Four of those are complex ions, which we calculated in salts of our own choice. We haven't compared this nucleus's calculated couplings with measured ones.", "Spin–orbit coupling is left out, which can move the gradients at and beside In. In our tests it moved some heavy elements' by next to nothing, and Bi's in Bi₂Se₃ by over half."], "caution": "Some of these results are doubtful; see the notes after them.", "values": {"sites": {"Ru": {"isomer_shift_mm_per_s": 0.01, "quadrupole_coupling_mm_per_s": -0.08, "Vzz_1e21_V_per_m2": -1.0, "asymmetry": 0, "Vzz_axis": "along c (towards a neighbouring Sc)"}}}, "structure": {"cell": {"a": 4.615, "c": 22.728}, "sites": [["Sc", "6c", 0, 0, 0.117], ["Sc", "6c", 0, 0, 0.3695], ["Ni", "3a", 0, 0, 0], ["Ru", "6c", 0, 0, 0.2496], ["In", "3b", 0, 0, 0.5]], "relaxed_in": "r²SCAN", "starting_structure": "a calculated one from the Alexandria database"}, "ground_state": {"method": "r²SCAN", "program": "dft", "energy_above_hull_meV_per_atom": 82, "magnetic_order": "none"}, "notes_on_the_results": {"notes": ["At Ru, a coarser mesh of k-points changes the quadrupole coupling by 0.01 mm/s.", "By Löwdin's projections, Ru's d orbitals hold 7.58 electrons, and dxy + dx²−y² − (dxz + dyz)/2 − dz² is 0.00, with z along the axis of Vzz. These counts move charge from anions to cations, so they compare only between sites with like neighbours, and to about 0.03 electron. A positive imbalance makes Vzz more positive, but uneven p orbitals, which aren't counted, often outweigh it."]}, "run_times": {"this_property": ["r²SCAN single point with electric field gradients (8 atoms, 2,916 k-points): 15 s on 16 vCPUs (AMD EPYC).", "r²SCAN single point with electric field gradients (8 atoms, 1,372 k-points): 31 s on 4 vCPUs (Intel Xeon).", "r²SCAN single point (8 atoms, 784 k-points): 15 s on 4 vCPUs (AMD EPYC).", "Together these used 7.1 vCPU-minutes."]}}